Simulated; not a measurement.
{"material": "amorphous SiO₂/largely crystalline HfO₂ with an oxide layer of 75% In and 25% Ge", "family": "dipole layers between amorphous silica and largely crystalline hafnia", "design": {"dopant": "Ge", "codopant": "In", "share": 75}, "added_cations_1e14_per_cm2": {"Ge": 1.81, "In": 5.44}, "method": "Learned potentials made this structure. NEP89 quenched the two films, and PET-MAD relaxed them, and then, with every mass set to 25 u, melted the middle of the stack at 5000 K, held it at 3200 K for 4.5 ps, cooled it to 1400 K in 9 ps and then to 100 K, and relaxed it. r²SCAN at 500 eV (PAW, Γ point, dipole correction) then relaxed it for up to 12 steps, towards 0.12 eV/Å. Atoms tagged 0 stayed where the potentials put them, and those tagged 2 moved as one body. The undoped stacks' and crystalline oxides' values were calculated beforehand in the DFT code, with the same PAW files. A threshold shift is the vacuum step of a blank, which is the same stack with a layer of HfO₂, less this stack's.", "check_against_measurements": "This method missed its check: for six elements, differences between mean shifts were 0.32 V off, where 0.25 was allowed and predicting no change gives 0.44. That supports a large change's direction, and not its size. The other quantities are unchecked. No measured shift was compared for Ge. No measured shift was compared for In.", "limits": "There is no silicon channel, gate metal or fixed charge, and the layer was put at the interface by hand. The potentials have no explicit long-range electrostatics. PET-MAD's energies favour large dipoles more than r²SCAN's do, so it probably exaggerates differences between layers. The slab's free faces can set its gap. The melt's height is fixed by an assumed volume for each oxide, which the added thickness mostly repeats.", "note": "This is one small glass. Its step scatters from glass to glass by 0.6 to 1.2 V, depending on the layer, so only the mean of many is a prediction. A state's shares are as the DFT code divides it among the atoms, and another division would give other shares.", "zero_of_the_shifts": "The blank only adds HfO₂ to HfO₂, which should shift nothing, yet its vacuum step lies 0.26 ± 0.05 V from that of the stack with no layer, for an unknown cause. So the zero of these shifts is unsure by about that much, and those from the blank were mostly more negative than the measured ones. This layer's mean shift is negative from the blank and positive from the stack with no layer, so the calculation doesn't show which way it moves a threshold.", "threshold_shift_of_all_cells_V": {"mean": -0.143, "standard_error": 0.076, "cells": 127, "mean_from_the_stack_with_no_layer": 0.118}, "r2SCAN": {"vacuum_step_hafnia_less_silica_eV": -0.604, "slab_gap_eV": 2.91, "highest_filled_state_shares": {"Si": 0.0, "O": 0.94, "Hf": 0.04, "Ge": 0.0, "In": 0.02}, "lowest_empty_state_shares": {"Si": 0.04, "O": 0.56, "Hf": 0.03, "Ge": 0.02, "In": 0.36}, "threshold_shift_V": -1.179, "largest_force_left_eV_per_angstrom": 0.211, "dopants": {"Ge": {"effective_coordination_number": 3.97, "oxygen_bond_angstrom": 1.747, "share_of_its_oxygens_on_Si": 0.14, "share_of_its_oxygens_on_Hf": 0.43}, "In": {"effective_coordination_number": 5.46, "oxygen_bond_angstrom": 2.192, "share_of_its_oxygens_on_Si": 0.39, "share_of_its_oxygens_on_Hf": 0.57}}, "Si_O_Si_bridges": 43, "oxygens_on_one_Si": 10, "O_O_bonds": 0}, "structure_from_the_learned_potentials": {"cell_angstrom": [10.5, 10.5, 29.0], "elements": "Si Si Si O O Si O Si O O O O O Si O Si O Si O O O Si O O Si O O O O O Si Si Si O Si Si O Si O O O O Si O Si O O O O O Si Si O O O Si Si O O O Si O O Si O O O O O O O O O O Hf O Hf Hf Hf O O Hf O O O O O O Hf Hf O Hf Hf O O Hf Hf O O Hf Hf Hf O O O Hf O Hf O Hf Hf O O O O O Hf O O Hf O O O O O O O O O O Hf O O O O O Hf O O Hf O O O Hf O O O Ge Ge In O In O O In O O O In In O O In O O", "tags": "011111111000010101011101111100100011001111100111110000000001000010010111211122221121122112212122121221212111221211121122111121211211222121222221111111111111111111111", "positions_angstrom": [[6.223, 4.49, 6.578], [5.698, 4.274, 9.581], [8.154, 2.785, 10.551], [4.854, 3.907, 16.277], [9.728, 0.988, 18.202], [2.24, 6.744, 12.1], [1.301, 4.527, 9.408], [8.341, 9.1, 11.55], [9.935, 9.22, 11.147], [4.187, 0.811, 5.927], [7.568, 8.087, 6.029], [6.368, 3.982, 8.105], [7.666, 4.291, 5.83], [4.995, 8.024, 12.405], [9.73, 7.758, 7.51], [3.517, 2.961, 16.306], [4.166, 2.169, 8.121], [7.186, 2.412, 13.347], [9.373, 4.705, 7.764], [8.309, 2.476, 12.148], [2.831, 3.438, 17.768], [1.848, 1.283, 12.02], [4.89, 8.663, 6.382], [4.997, 9.638, 12.688], [4.781, 0.638, 12.127], [6.183, 5.751, 9.976], [7.8, 7.68, 10.896], [7.258, 10.174, 10.877], [3.679, 10.112, 8.221], [10.27, 10.38, 7.237], [7.488, 0.157, 9.332], [9.988, 9.17, 8.251], [6.169, 7.696, 6.838], [6.127, 0.39, 8.402], [6.464, 7.324, 9.996], [2.501, 4.097, 10.444], [9.416, 6.224, 5.48], [9.2, 7.764, 5.975], [9.432, 3.668, 10.075], [1.699, 7.842, 11.043], [1.206, 6.585, 13.324], [8.267, 9.454, 13.143], [0.956, 9.169, 10.532], [8.571, 9.499, 8.928], [10.389, 3.931, 8.777], [5.215, 7.957, 10.801], [8.262, 1.561, 9.485], [6.605, 3.302, 10.508], [10.316, 8.558, 14.717], [5.915, 1.551, 12.772], [9.216, 4.729, 6.134], [3.746, 9.859, 6.6], [6.428, 7.874, 8.461], [5.076, 3.48, 5.972], [2.205, 9.547, 6.06], [0.645, 10.102, 5.904], [0.906, 2.618, 6.235], [0.977, 9.071, 8.871], [0.717, 1.18, 5.432], [4.073, 4.092, 9.871], [3.995, 2.358, 6.501], [5.842, 6.102, 6.539], [2.51, 2.918, 6.109], [4.596, 0.791, 8.883], [4.561, 0.836, 10.51], [0.59, 2.769, 7.855], [10.373, 3.712, 5.558], [1.662, 0.067, 10.956], [10.183, 8.895, 5.209], [3.313, 1.046, 12.798], [2.418, 2.969, 15.154], [2.512, 5.284, 11.523], [9.798, 4.734, 21.969], [5.141, 9.37, 15.726], [9.403, 7.675, 16.371], [9.761, 8.904, 17.981], [1.049, 0.599, 22.262], [6.298, 8.507, 23.359], [2.794, 3.261, 23.361], [6.298, 9.981, 21.969], [6.313, 3.678, 18.308], [9.833, 2.369, 19.674], [6.297, 2.009, 21.776], [0.979, 0.906, 20.098], [4.565, 6.46, 15.882], [4.546, 1.964, 23.734], [1.048, 1.969, 23.734], [4.66, 0.935, 20.002], [4.624, 4.919, 18.425], [9.797, 3.263, 23.361], [2.799, 9.984, 21.975], [9.795, 7.555, 19.693], [6.294, 3.259, 23.361], [0.85, 1.05, 13.305], [1.048, 7.217, 23.735], [9.801, 8.512, 23.363], [6.312, 2.238, 19.707], [2.798, 2.011, 21.776], [2.659, 8.591, 14.943], [4.547, 0.597, 22.26], [4.545, 5.846, 22.254], [8.034, 10.153, 18.352], [6.301, 7.257, 21.772], [4.523, 8.651, 19.935], [8.043, 1.964, 23.732], [0.908, 10.32, 18.25], [1.185, 8.661, 19.517], [2.854, 2.158, 19.655], [8.049, 7.214, 23.728], [1.047, 5.85, 22.258], [6.269, 7.64, 19.673], [1.044, 4.411, 23.787], [0.899, 6.097, 20.049], [4.434, 3.454, 19.839], [4.566, 6.123, 20.125], [4.546, 4.405, 23.782], [1.04, 4.925, 18.414], [9.603, 6.345, 18.034], [9.804, 2.013, 21.777], [2.798, 8.51, 23.361], [2.712, 0.679, 18.267], [1.199, 3.442, 19.779], [6.34, 9.082, 18.176], [7.943, 0.855, 20.086], [8.046, 4.407, 23.783], [8.122, 6.153, 20.132], [9.8, 9.984, 21.974], [8.113, 8.697, 19.868], [6.285, 6.199, 18.232], [6.297, 4.731, 21.969], [2.94, 7.567, 19.592], [6.6, 1.185, 17.8], [4.549, 7.212, 23.728], [2.796, 7.261, 21.774], [9.808, 7.263, 21.775], [9.837, 3.81, 18.155], [8.046, 5.846, 22.256], [3.33, 8.576, 17.607], [2.794, 4.733, 21.972], [8.047, 0.596, 22.261], [4.55, 9.654, 23.786], [8.046, 9.656, 23.786], [1.05, 9.659, 23.791], [8.017, 4.86, 18.446], [3.598, 7.32, 12.722], [0.728, 6.643, 16.153], [8.321, 9.687, 16.096], [3.998, 8.073, 16.042], [1.258, 7.548, 14.761], [6.89, 8.889, 14.704], [6.586, 3.756, 14.004], [4.664, 10.34, 17.903], [6.068, 7.38, 13.421], [7.891, 1.607, 14.627], [6.336, 5.575, 15.141], [8.094, 3.403, 19.956], [2.043, 2.681, 11.182], [0.795, 0.217, 16.126], [6.731, 2.678, 16.256], [2.355, 0.892, 14.956], [7.736, 7.099, 15.53], [2.819, 5.986, 18.25], [9.639, 0.146, 14.664], [4.122, 1.4, 16.232], [7.717, 4.508, 16.391]]}, "structure_after_r2SCAN": {"cell_angstrom": [10.5, 10.5, 29.0], "elements": "Si Si Si O O Si O Si O O O O O Si O Si O Si O O O Si O O Si O O O O O Si Si Si O Si Si O Si O O O O Si O Si O O O O O Si Si O O O Si Si O O O Si O O Si O O O O O O O O O O Hf O Hf Hf Hf O O Hf O O O O O O Hf Hf O Hf Hf O O Hf Hf O O Hf Hf Hf O O O Hf O Hf O Hf Hf O O O O O Hf O O Hf O O O O O O O O O O Hf O O O O O Hf O O Hf O O O Hf O O O Ge Ge In O In O O In O O O In In O O In O O", "tags": "011111111000010101011101111100100011001111100111110000000001000010010111211122221121122112212122121221212111221211121122111121211211222121222221111111111111111111111", "positions_angstrom": [[6.223, 4.49, 6.578], [5.72, 4.322, 9.57], [8.15, 2.779, 10.459], [4.895, 4.875, 15.8], [9.955, 1.567, 17.872], [2.282, 6.737, 12.053], [1.294, 4.637, 9.282], [8.368, 9.162, 11.536], [9.977, 9.242, 11.136], [4.187, 0.811, 5.927], [7.568, 8.087, 6.029], [6.368, 3.982, 8.105], [7.666, 4.291, 5.83], [4.951, 8.103, 12.379], [9.73, 7.758, 7.51], [3.65, 3.831, 15.875], [4.166, 2.169, 8.121], [7.23, 2.394, 13.216], [9.373, 4.705, 7.764], [8.333, 2.386, 12.009], [3.051, 4.204, 17.386], [1.858, 1.43, 11.856], [4.89, 8.663, 6.382], [4.657, 9.684, 12.577], [4.726, 0.707, 12.091], [6.26, 5.77, 9.998], [7.841, 7.724, 10.895], [7.275, 10.216, 10.838], [3.679, 10.112, 8.221], [10.27, 10.38, 7.237], [7.497, 0.174, 9.296], [9.988, 9.17, 8.251], [6.169, 7.696, 6.838], [6.127, 0.39, 8.402], [6.511, 7.351, 10.004], [2.501, 4.179, 10.294], [9.416, 6.224, 5.48], [9.2, 7.764, 5.975], [9.45, 3.67, 10.067], [1.824, 7.905, 11.026], [1.235, 6.683, 13.275], [8.286, 9.599, 13.088], [0.998, 9.192, 10.528], [8.571, 9.499, 8.928], [10.389, 3.931, 8.777], [5.271, 8.004, 10.797], [8.264, 1.59, 9.36], [6.596, 3.3, 10.475], [10.51, 8.905, 14.487], [5.988, 1.402, 12.756], [9.216, 4.729, 6.134], [3.746, 9.859, 6.6], [6.428, 7.874, 8.461], [5.076, 3.48, 5.972], [2.205, 9.547, 6.06], [0.645, 10.102, 5.904], [0.906, 2.618, 6.235], [0.977, 9.071, 8.871], [0.717, 1.18, 5.432], [4.084, 4.222, 9.778], [3.995, 2.358, 6.501], [5.842, 6.102, 6.539], [2.51, 2.918, 6.109], [4.596, 0.791, 8.883], [4.548, 0.912, 10.485], [0.59, 2.769, 7.855], [10.373, 3.712, 5.558], [1.709, 0.091, 10.953], [10.183, 8.895, 5.209], [3.317, 1.347, 12.705], [2.437, 3.718, 14.836], [2.42, 5.273, 11.458], [9.949, 5.452, 21.626], [5.051, 10.117, 15.527], [9.532, 8.24, 16.155], [10.032, 9.484, 17.704], [1.2, 1.317, 21.918], [6.449, 9.225, 23.015], [2.945, 3.979, 23.018], [6.449, 10.699, 21.626], [6.33, 4.258, 17.86], [10.006, 3.01, 19.287], [6.448, 2.727, 21.433], [1.193, 1.606, 19.742], [4.738, 7.308, 16.103], [4.697, 2.682, 23.391], [1.199, 2.687, 23.391], [4.795, 1.626, 19.706], [4.728, 5.654, 18.073], [9.948, 3.981, 23.018], [2.95, 10.702, 21.632], [9.936, 8.212, 19.401], [6.446, 3.978, 23.017], [0.84, 1.459, 13.108], [1.199, 7.935, 23.391], [9.952, 9.23, 23.02], [6.445, 2.914, 19.352], [2.949, 2.729, 21.432], [2.768, 8.844, 14.578], [4.698, 1.315, 21.917], [4.696, 6.564, 21.911], [8.233, 10.794, 18.043], [6.452, 7.976, 21.429], [4.66, 9.349, 19.441], [8.194, 2.682, 23.389], [1.19, 10.905, 17.97], [1.32, 9.37, 19.386], [2.99, 2.929, 19.289], [8.2, 7.932, 23.384], [1.198, 6.568, 21.915], [6.47, 8.249, 19.322], [1.195, 5.129, 23.444], [1.009, 6.781, 19.702], [4.574, 4.177, 19.527], [4.732, 6.86, 19.778], [4.697, 5.123, 23.439], [1.095, 5.683, 17.99], [9.68, 6.937, 17.77], [9.955, 2.731, 21.434], [2.949, 9.228, 23.018], [2.934, 1.466, 17.844], [1.334, 4.139, 19.352], [6.548, 9.644, 17.798], [8.12, 1.545, 19.746], [8.197, 5.125, 23.44], [8.239, 6.827, 19.805], [9.951, 10.702, 21.631], [8.271, 9.38, 19.551], [6.495, 6.773, 17.935], [6.448, 5.449, 21.626], [3.025, 8.239, 19.313], [6.724, 1.754, 17.521], [4.7, 7.93, 23.384], [2.947, 7.979, 21.431], [9.959, 7.981, 21.432], [9.969, 4.422, 17.756], [8.197, 6.564, 21.913], [3.058, 9.385, 17.344], [2.946, 5.451, 21.629], [8.198, 1.314, 21.918], [4.701, 10.372, 23.442], [8.197, 10.374, 23.443], [1.201, 10.377, 23.448], [8.128, 5.437, 18.036], [3.718, 7.123, 12.661], [0.879, 6.998, 16.049], [8.526, 10.16, 15.924], [3.934, 8.794, 15.911], [1.38, 7.8, 14.584], [6.89, 9.486, 14.704], [6.584, 3.739, 13.801], [4.825, 10.899, 17.851], [6.079, 7.721, 13.469], [8.024, 1.727, 14.475], [6.36, 6.259, 15.066], [8.206, 4.056, 19.536], [2.061, 2.714, 10.882], [1.033, 0.702, 15.828], [6.604, 3.204, 15.881], [2.504, 1.649, 14.789], [7.799, 7.712, 15.472], [2.908, 6.682, 18.006], [9.837, 0.542, 14.437], [4.424, 2.37, 15.764], [7.787, 5.022, 16.0]]}, "run_times": ["melt and quench of 2 cells with the learned potential PET-MAD, 64 runs (165 atoms): 2,403 to 6,592 s each on 4 vCPUs (AMD EPYC, Intel Xeon).", "r²SCAN relaxation, 128 runs (165 atoms): 144 to 1,420 s each on 16 vCPUs (AMD EPYC, Intel Xeon).", "HSE06 single point, 4 runs (165 atoms): 436 to 690 s each on 16 vCPUs (AMD EPYC, Intel Xeon)."]}